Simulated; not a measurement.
{"formula": "Sr2RhTaO6", "space_group": "Fm-3m", "property": "elastic stiffness", "method": {"name": "r²SCAN, from the stresses under strains of about 1% with the atoms relaxed, at 0 K", "program": "dft", "known_error": "In our tests of r²SCAN on semiconductors and insulators without moments, the bulk modulus was typically 6% from the measured one (167 crystals), and the shear modulus 4%, mostly too high (57)."}, "notes": ["The constants are the independent ones, in Voigt's notation.", "The first three moduli are a polycrystal's, as Hill's means of Reuss's and Voigt's bounds, and they give the sound speeds and the Debye temperature. The hydrostatic bulk modulus is a single crystal's, in the limit of zero pressure. The minimum conductivity is Cahill's estimate of what vibrations alone would carry in the same solid fully disordered, at high temperature, and isn't the crystal's.", "An elastically stable crystal can still have unstable vibrations.", "The values leave out spin–orbit coupling.", "The remaining notes are on the crystal's structure and ground state.", "In our tests on compounds of Rh, Ir, Pd, Pt or Au with oxygen or a halogen, the gap in r²SCAN was typically 30 to 50% narrower than HSE06's, which may itself be too wide."], "values": {"bulk_modulus_GPa": 189, "shear_modulus_GPa": 97.8, "young_modulus_GPa": 250, "poisson_ratio": 0.28, "elastically_stable": true, "elastic_constants_GPa": {"C11": 387, "C12": 90.0, "C44": 73.4}, "density_g_per_cm3": 7.33, "hydrostatic_bulk_modulus_GPa": 189, "bulk_modulus_bounds_GPa": [189, 189], "shear_modulus_bounds_GPa": [92.1, 103], "universal_anisotropy_index": 0.62, "bulk_over_shear_modulus": 1.93, "young_moduli_along_x_y_z_GPa": [353, 353, 353], "linear_compressibilities_along_x_y_z_per_TPa": [1.76, 1.76, 1.76], "longitudinal_sound_speed_km_per_s": 6.6, "transverse_sound_speed_km_per_s": 3.65, "mean_sound_speed_km_per_s": 4.07, "debye_temperature_K": 521, "minimum_lattice_thermal_conductivity_W_per_m_K": 1.4}, "structure": {"cell": {"a": 7.953}, "sites": [["Sr", "8c", 0.25, 0.25, 0.25], ["Rh", "4a", 0, 0, 0], ["Ta", "4b", 0.5, 0.5, 0.5], ["O", "24e", 0.2529, 0, 0]], "relaxed_in": "r²SCAN", "starting_structure": "a calculated one from the Alexandria database"}, "ground_state": {"method": "r²SCAN", "program": "dft", "energy_above_hull_meV_per_atom": 9, "magnetic_order": "none"}, "notes_on_the_results": {"notes": ["The remaining notes are on the crystal's structure and ground state.", "The crystal lies 9 meV per atom above another structure of this formula, one from our own calculations in space group P2_1/c."]}, "run_times": {"this_property": ["r²SCAN relaxation in a fixed cell for the elastic constants, 2 runs (10 atoms, 5×5×5 k-mesh, 4 steps): 24 s each on 4 vCPUs (Intel Xeon)."]}}